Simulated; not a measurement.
{"formula": "Y4NiZn", "space_group": "F-43m", "property": "electric field gradients and quadrupole couplings", "method": {"name": "r²SCAN", "program": "our DFT code", "known_error": "In our tests on 74 crystals, 83 quadrupole couplings of various elements lay typically 10% from the measured ones, and within 25% four times in five, though small ones can be far off."}, "notes": ["The gradients are for atoms at rest. Vzz is the tensor's principal value of largest size. A coupling is the size of eQVzz/h, for the isotope's tabulated quadrupole moment Q (Stone, IAEA, INDC(NDS)-0833, 2021). A site's number counts its element's sites in the structure's order.", "The gradient at Ni is less sure than the known error says. In our repeats of gradients over 0.3 × 10²¹ V/m² that passed our other checks, our DFT code's and VASP's sizes differed by over a quarter at 17 of 48 sites of Ni and 12 of 44 of Ir, against 4% of all others."], "caution": "Some of these results are doubtful; see the notes after them.", "structure": {"cell": {"a": 13.332}, "sites": [["Y", "16e", 0.1025, 0.1025, 0.1025], ["Y", "24f", 0.3136, 0, 0], ["Y", "24g", 0.5589, 0.25, 0.25], ["Ni", "16e", 0.8932, 0.8932, 0.8932], ["Zn", "16e", 0.3269, 0.3269, 0.3269]], "relaxed_in": "r²SCAN", "starting_structure": "a calculated one from the Alexandria database"}, "values": {"sites": {"Y1": {"Vzz_1e21_V_per_m2": -2.48, "asymmetry": 0.0}, "Y2": {"Vzz_1e21_V_per_m2": -1.42, "asymmetry": 0.13}, "Y3": {"Vzz_1e21_V_per_m2": -4.38, "asymmetry": 0.13}, "Ni": {"Vzz_1e21_V_per_m2": 7.77, "asymmetry": 0.0, "isotope": "61Ni", "quadrupole_coupling_size_MHz": 30.5, "highest_NQR_line_MHz": 15.2}, "Zn": {"Vzz_1e21_V_per_m2": 0.86, "asymmetry": 0.0, "Vzz_axis": "along ⟨111⟩", "isotope": "67Zn", "quadrupole_coupling_size_MHz": 2.53, "highest_NQR_line_MHz": 0.759}}}, "ground_state": {"method": "r²SCAN", "program": "our DFT code", "energy_above_hull_meV_per_atom": 18, "magnetic_order": "none"}, "notes_on_the_results": {"notes": ["Among the atoms of Zn, Vzz lies along 4 different directions.", "At Y1, Y2, Y3 and Ni, a coarser mesh of k-points may change the gradient by up to a quarter, or by 0.04 × 10²¹ V/m² where it is small."]}, "run_times": {"this_property": ["Our DFT code, r²SCAN single point with electric field gradients, 2 runs (24 atoms): 38 s (6×6×6 k-mesh) and 41 s (7×7×7 k-mesh) on 16 vCPUs (Intel Xeon)."]}}